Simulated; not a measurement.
{"formula": "Na3AcO3", "space_group": "Pm-3m", "property": "relaxed structure and formation energy", "method": {"name": "r²SCAN", "program": "dft", "known_error": "On oxides and halides in our tests, it missed measured formation enthalpies by 0.07 eV per atom and volumes by 1% on average."}, "notes": ["A learned potential took the relaxation's first steps, and DFT finished it. No distortion of lower symmetry was looked for, except any that an order of spins or orbitals brings, so the crystal may be unstable against one.", "The values with spin–orbit coupling rest on a further run, with no atom moved. All the others leave it out.", "The hull is built from a list of measured and predicted phases of these elements, in the same method. Most of those were relaxed by a learned potential and then loosely by DFT, which in a few left the potential's cell as it was.", "The formation energy is relative to bcc Na, fcc Ac and O₂ molecules.", "Our list of phases has no other structure of this formula, so none was compared.", "Actinium has no stable isotope, so this crystal is radioactive.", "With spin–orbit coupling a gap in r²SCAN is usually too narrow, so it needn't be nearer the real one than the gap without."], "values": {"formation_energy_eV_per_atom": -2.139, "energy_above_hull_meV_per_atom": 41, "cohesive_energy_eV_per_atom": 4.32, "band_gap_eV": 0.8, "gap_is_direct": true, "least_direct_gap_eV": 0.8, "density_g_per_cm3": 4.59, "volume_Å3_per_atom": 17.79, "magnetic_order": "none", "formation_energy_with_spin_orbit_eV_per_atom": -2.139, "band_gap_with_spin_orbit_eV": 0.41, "least_direct_gap_with_spin_orbit_eV": 0.41, "dimensions_of_bonding": 3, "is_polar": false, "nearest_neighbours_Å": {"Ac–O": 2.5, "Na–O": 2.5}, "neighbours": {"Na": "4 O at 2.50 Å [NaO₄ square]", "Ac": "6 O at 2.50 Å [AcO₆ octahedron]", "O": "4 Na at 2.50 Å and 2 Ac at 2.50 Å"}, "shortest_distances_of_other_pairs_Å": {"Na–Na": 3.53, "Na–Ac": 3.53}, "lowest_mixture_of_other_formulas": [{"formula": "NaAcO2", "space_group": "I4_1/amd", "share_of_atoms": 0.571, "formation_energy_eV_per_atom": -2.798, "structure_is_by_analogy": true}, {"formula": "Na2O", "space_group": "Fm-3m", "share_of_atoms": 0.429, "formation_energy_eV_per_atom": -1.356, "structure_is_from": "the Materials Project"}], "energy_above_that_mixture_meV_per_atom": 41}, "structure": {"cell": {"a": 4.994}, "sites": [["Na", "3c", 0, 0.5, 0.5], ["Ac", "1a", 0, 0, 0], ["O", "3d", 0.5, 0, 0]], "relaxed_in": "r²SCAN", "before_relaxation": {"source": "a calculated one from the Alexandria database", "space_group": "Pm-3m", "cell": {"a": 5.024}, "sites": [["Na", "3c", 0, 0.5, 0.5], ["Ac", "1a", 0, 0, 0], ["O", "3d", 0.5, 0, 0]]}}, "notes_on_the_results": {"notes": ["Through its 4 O, Na shares edges with 4 Ac, and corners with 12 Na (Na–O–Na 90 to 180°). Through its 6 O, Ac shares edges with 12 Na, and corners with 6 Ac (Ac–O–Ac 180°).", "No moments survive from a start with parallel spins.", "The band gap is direct, at Γ.", "At its size, the gap in r²SCAN is typically 20 to 40% too narrow, by our tests, and can be under half the real one."]}, "run_times": {"relaxation_and_ground_state": ["The learned potential PET-MAD, first guess at the structure, which DFT may not use (7 atoms): 14 s on 4 vCPUs (Intel Xeon).", "r²SCAN single point, 4 runs (7 atoms): from 6 s (5×5×5 k-mesh) to 15 s (5×5×5 k-mesh, spin-polarised) on 4 vCPUs (Intel Xeon), summing to 40 s.", "r²SCAN relaxation (7 atoms, 128 k-points, 4 steps): 20 s on 4 vCPUs (Intel Xeon).", "r²SCAN single point with band energies, 2 runs (7 atoms, 256 k-points): 8 s (bands at 72 k-points) and 8 s (bands at 3 k-points) on 4 vCPUs (Intel Xeon).", "r²SCAN+SOC single point with band energies (7 atoms, 5×5×5 k-mesh, bands at 7 k-points): 25 s on 4 vCPUs (Intel Xeon).", "r²SCAN+SOC single point with band energies (7 atoms, 5×5×5 k-mesh, with a search for the band edges over many further k-points): 21 s on 16 vCPUs (Intel Xeon).", "Together these used 13 vCPU-minutes."]}}